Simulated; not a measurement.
{"material": "CuPd(110) on Ta₂C(01−11) (anti-CdI₂ structure)", "family": "metal films on ceramics with which they would react", "design": {"metal": "CuPd(110)", "substrate": "Ta2C(01-11)"}, "interface": "CuPd(110) on Ta₂C(01−11) (anti-CdI₂ structure)", "metal_structure": "caesium chloride", "model": "A clean film on a clean face, at 0 K. It is strained to a common cell with at least six of its atoms to a layer, and never to a smaller one or a multiple of that, even where the two lattices match, so it usually meets the face at many different sites. The work of adhesion is the work to part them, or twice the metal's surface energy if that is less. The contact angle follows from it by the Young–Dupré equation.", "method": "r²SCAN+rVV10 with PAW at 450 eV, in the DFT code. The learned potential PET-MAD searched for the face's reconstruction and the film's placing, and DFT relaxed the lowest that it found, with the ceramic's lower half held and the film's outer layers rigid. There is no dipole correction. Each material's crystal and surface energy, and an insulator's band edges, were calculated once beforehand, and aren't among this design's timed runs.", "check_against_measurements": {"summary": "This method failed its check. On 45 pairs that would react, changes in the work of adhesion were 1.3 J/m² from those of liquid drops, mostly read at second hand, where 0.45 was allowed and predicting none gives 0.94. Under half of the large changes had the right sign. The drops' works were divided by 0.78, for temperature. A real drop lies on the products of its reaction, while this film lies on the unreacted crystal. The angle was not scored, and the height and any barrier are unchecked.", "properties": {}}, "warnings": ["The film is perfectly ordered, and none of its elements is let gather at a face. Its contact angle is only formal."], "work_of_adhesion_J_per_m2": 3.7, "work_to_part_J_per_m2": 3.7, "work_to_part_before_sides_relax_J_per_m2": 4.06, "work_to_part_by_PET_MAD_J_per_m2": 3.25, "given_back_as_sides_relax_J_per_m2": {"film": 0.22, "ceramic": 0.15}, "contact_angle_degrees": 26, "metal_surface_energy_J_per_m2": 1.95, "ceramic_surface_energy_mean_of_both_faces_J_per_m2": 3.0, "first_layer_above_highest_ceramic_atom_angstrom": 2.12, "first_layer_to_nearest_ceramic_atom": {"Cu–Ta": {"least_angstrom": 2.49, "mean_angstrom": 2.62, "film_atoms": 7, "film_atoms_near_the_least": 7, "near_means_within_angstrom": 0.35}, "Cu–C": {"least_angstrom": 2.58, "mean_angstrom": 3.07, "film_atoms": 7, "film_atoms_near_the_least": 2, "near_means_within_angstrom": 0.35}, "Pd–Ta": {"least_angstrom": 2.64, "mean_angstrom": 2.7, "film_atoms": 7, "film_atoms_near_the_least": 7, "near_means_within_angstrom": 0.35}, "Pd–C": {"least_angstrom": 2.22, "mean_angstrom": 2.79, "film_atoms": 7, "film_atoms_near_the_least": 3, "near_means_within_angstrom": 0.35}}, "in_the_top_angstrom_of_a_cell_of_the_bare_face": "1 C and 2 Ta", "area_angstrom2": 87.1, "film_principal_strains": [0.0085, -0.0077], "angle_as_laid_between_film_shortest_in_plane_bond_and_face_shortest_repeat_degrees": 38.8, "k_mesh": [4, 2, 1], "crystals": ["Ta₂C is indexed in P-3m1, with a = 3.103 Å, c = 4.933 Å, as DFT relaxed it. It started from the Crystallography Open Database's entry 8101059, which PET-MAD relaxed first.", "CuPd is indexed in Pm-3m, with a = 2.966 Å, as DFT relaxed it. It started from the Crystallography Open Database's entry 9008813, which PET-MAD relaxed first."], "structure_relaxed_by_PET_MAD": {"cell_angstrom": [[-4.654, -5.617, 0.0], [10.86, -5.617, 0.0], [0.0, 0.0, 26.926]], "elements": ["Ta", "Ta", "Ta", "Ta", "Ta", "C", "C", "C", "C", "C", "Ta", "Ta", "Ta", "Ta", "Ta", "Ta", "Ta", "Ta", "Ta", "Ta", "C", "C", "C", "C", "C", "Ta", "Ta", "Ta", "Ta", "Ta", "Ta", "Ta", "Ta", "Ta", "Ta", "C", "C", "C", "C", "C", "Ta", "Ta", "Ta", "Ta", "Ta", "Ta", "Ta", "Ta", "Ta", "Ta", "C", "C", "C", "C", "C", "Ta", "Ta", "Ta", "Ta", "Ta", "Pd", "Pd", "Pd", "Pd", "Pd", "Pd", "Pd", "Cu", "Cu", "Cu", "Cu", "Cu", "Cu", "Cu", "Pd", "Pd", "Pd", "Pd", "Pd", "Pd", "Pd", "Cu", "Cu", "Cu", "Cu", "Cu", "Cu", "Cu", "Pd", "Pd", "Pd", "Pd", "Pd", "Pd", "Pd", "Cu", "Cu", "Cu", "Cu", "Cu", "Cu", "Cu", "Pd", "Pd", "Pd", "Pd", "Pd", "Pd", "Pd", "Cu", "Cu", "Cu", "Cu", "Cu", "Cu", "Cu"], "positions_angstrom": [[0.0, -4.563, 5.564], [3.103, -4.563, 5.564], [-3.102, -4.563, 5.564], [6.206, -4.563, 5.564], [4.655, -10.181, 5.564], [-1.551, -3.072, 5.5], [1.552, -3.072, 5.5], [6.206, -8.689, 5.5], [4.654, -3.072, 5.5], [3.103, -8.689, 5.5], [0.0, -1.592, 5.847], [-1.551, -7.21, 5.847], [7.757, -7.21, 5.847], [1.552, -7.21, 5.847], [4.654, -7.21, 5.847], [-1.552, -3.292, 7.819], [1.551, -3.292, 7.819], [6.205, -8.91, 7.819], [4.654, -3.292, 7.819], [3.102, -8.91, 7.819], [-0.0, -1.761, 7.987], [3.103, -1.761, 7.987], [7.757, -7.378, 7.987], [1.551, -7.378, 7.987], [4.654, -7.378, 7.987], [9.308, -5.849, 8.174], [-3.103, -5.849, 8.174], [6.206, -5.849, 8.174], [-0.0, -5.849, 8.174], [3.103, -5.849, 8.174], [-0.0, -1.993, 10.196], [3.108, -1.989, 10.189], [7.752, -7.615, 10.188], [1.557, -7.612, 10.167], [4.649, -7.621, 10.187], [9.303, -6.091, 10.392], [-3.099, -6.08, 10.384], [6.196, -6.089, 10.392], [0.012, -6.074, 10.375], [3.105, -6.076, 10.385], [-1.545, -4.562, 10.518], [1.56, -4.543, 10.509], [6.196, -10.185, 10.517], [4.656, -4.553, 10.504], [7.751, -4.574, 10.518], [9.293, -6.249, 12.588], [-3.086, -6.223, 12.57], [6.149, -6.274, 12.575], [0.061, -6.252, 12.538], [3.099, -6.262, 12.548], [-1.531, -4.747, 12.752], [1.571, -4.705, 12.726], [6.188, -10.377, 12.732], [4.646, -4.731, 12.721], [7.725, -4.783, 12.748], [-0.007, -3.266, 12.901], [3.125, -3.256, 12.893], [7.742, -8.906, 12.86], [6.215, -3.277, 12.825], [4.63, -8.918, 12.898], [-6.572, -7.685, 14.966], [0.242, -10.06, 14.974], [1.457, -13.764, 15.014], [-3.898, -7.016, 14.965], [-2.716, -10.804, 14.896], [3.053, -9.03, 15.127], [-5.844, -11.642, 14.856], [2.536, -11.454, 14.954], [-1.81, -8.426, 15.35], [-0.636, -12.39, 14.987], [5.187, -10.694, 15.092], [-4.722, -9.402, 15.382], [0.908, -7.525, 14.992], [-7.716, -10.076, 15.235], [3.633, -11.087, 17.211], [-0.346, -7.916, 17.265], [0.778, -11.909, 17.152], [-4.404, -4.717, 17.288], [-3.286, -8.758, 17.331], [-2.154, -12.722, 17.14], [-6.212, -9.575, 17.301], [2.76, -13.514, 17.208], [-1.269, -10.34, 17.137], [-0.11, -14.291, 17.193], [-5.282, -7.137, 17.198], [-4.178, -11.163, 17.11], [1.594, -9.524, 17.2], [-2.423, -6.363, 17.154], [-6.702, -7.522, 19.328], [0.169, -9.929, 19.328], [1.277, -13.941, 19.328], [-3.82, -6.719, 19.328], [-2.712, -10.732, 19.328], [3.05, -9.127, 19.328], [-5.594, -11.534, 19.328], [2.164, -11.534, 19.328], [-1.826, -8.324, 19.328], [-0.718, -12.336, 19.328], [5.045, -10.732, 19.328], [-4.707, -9.127, 19.328], [1.055, -7.522, 19.328], [-7.588, -9.929, 19.328], [3.604, -11.133, 21.426], [-0.385, -7.923, 21.426], [0.723, -11.935, 21.426], [-4.375, -4.713, 21.426], [-3.266, -8.725, 21.426], [-2.158, -12.738, 21.426], [-6.148, -9.528, 21.426], [2.718, -13.54, 21.426], [-1.272, -10.33, 21.426], [-0.164, -14.342, 21.426], [-5.261, -7.12, 21.426], [-4.153, -11.133, 21.426], [1.61, -9.528, 21.426], [-2.38, -6.318, 21.426]]}, "structure_relaxed_by_DFT": {"cell_angstrom": [[-4.654, -5.617, 0.0], [10.86, -5.617, 0.0], [0.0, 0.0, 26.926]], "elements": ["Ta", "Ta", "Ta", "Ta", "Ta", "C", "C", "C", "C", "C", "Ta", "Ta", "Ta", "Ta", "Ta", "Ta", "Ta", "Ta", "Ta", "Ta", "C", "C", "C", "C", "C", "Ta", "Ta", "Ta", "Ta", "Ta", "Ta", "Ta", "Ta", "Ta", "Ta", "C", "C", "C", "C", "C", "Ta", "Ta", "Ta", "Ta", "Ta", "Ta", "Ta", "Ta", "Ta", "Ta", "C", "C", "C", "C", "C", "Ta", "Ta", "Ta", "Ta", "Ta", "Pd", "Pd", "Pd", "Pd", "Pd", "Pd", "Pd", "Cu", "Cu", "Cu", "Cu", "Cu", "Cu", "Cu", "Pd", "Pd", "Pd", "Pd", "Pd", "Pd", "Pd", "Cu", "Cu", "Cu", "Cu", "Cu", "Cu", "Cu", "Pd", "Pd", "Pd", "Pd", "Pd", "Pd", "Pd", "Cu", "Cu", "Cu", "Cu", "Cu", "Cu", "Cu", "Pd", "Pd", "Pd", "Pd", "Pd", "Pd", "Pd", "Cu", "Cu", "Cu", "Cu", "Cu", "Cu", "Cu"], "positions_angstrom": [[0.0, -4.563, 5.564], [3.103, -4.563, 5.564], [-3.102, -4.563, 5.564], [6.206, -4.563, 5.564], [4.655, -10.181, 5.564], [-1.551, -3.072, 5.5], [1.552, -3.072, 5.5], [6.206, -8.689, 5.5], [4.654, -3.072, 5.5], [3.103, -8.689, 5.5], [0.0, -1.592, 5.847], [-1.551, -7.21, 5.847], [7.757, -7.21, 5.847], [1.552, -7.21, 5.847], [4.654, -7.21, 5.847], [-1.552, -3.292, 7.819], [1.551, -3.292, 7.819], [6.205, -8.91, 7.819], [4.654, -3.292, 7.819], [3.102, -8.91, 7.819], [0.0, -1.761, 7.987], [3.103, -1.761, 7.987], [7.757, -7.378, 7.987], [1.551, -7.378, 7.987], [4.654, -7.378, 7.987], [9.308, -5.849, 8.174], [-3.103, -5.849, 8.174], [6.206, -5.849, 8.174], [0.0, -5.849, 8.174], [3.103, -5.849, 8.174], [0.005, -1.986, 10.171], [3.115, -1.98, 10.166], [7.757, -7.607, 10.165], [1.569, -7.602, 10.147], [4.659, -7.61, 10.161], [9.31, -6.077, 10.362], [-3.095, -6.07, 10.349], [6.208, -6.075, 10.37], [0.018, -6.063, 10.344], [3.113, -6.066, 10.356], [-1.539, -4.542, 10.492], [1.57, -4.535, 10.495], [6.206, -10.159, 10.489], [4.664, -4.544, 10.49], [7.762, -4.556, 10.496], [9.312, -6.25, 12.54], [-3.084, -6.227, 12.52], [6.175, -6.262, 12.547], [0.067, -6.248, 12.494], [3.112, -6.247, 12.517], [-1.515, -4.757, 12.715], [1.584, -4.711, 12.714], [6.195, -10.389, 12.694], [4.662, -4.732, 12.715], [7.75, -4.786, 12.736], [0.008, -3.255, 12.89], [3.137, -3.242, 12.883], [7.761, -8.907, 12.858], [6.226, -3.27, 12.819], [4.654, -8.9, 12.869], [-6.596, -7.665, 14.892], [0.176, -10.064, 14.916], [1.449, -13.791, 14.953], [-3.927, -7.036, 14.897], [-2.752, -10.829, 14.858], [3.033, -9.066, 15.052], [-5.888, -11.664, 14.792], [2.445, -11.486, 15.001], [-1.852, -8.424, 15.312], [-0.647, -12.432, 14.94], [5.183, -10.709, 15.041], [-4.769, -9.402, 15.337], [0.871, -7.535, 14.936], [-7.718, -10.066, 15.214], [3.631, -11.084, 17.144], [-0.353, -7.916, 17.176], [0.739, -11.901, 17.077], [-4.435, -4.703, 17.212], [-3.312, -8.761, 17.25], [-2.187, -12.712, 17.044], [-6.245, -9.559, 17.232], [2.735, -13.496, 17.136], [-1.295, -10.332, 17.081], [-0.145, -14.28, 17.12], [-5.292, -7.134, 17.128], [-4.217, -11.154, 17.061], [1.586, -9.528, 17.125], [-2.44, -6.361, 17.089], [-6.718, -7.525, 19.232], [0.152, -9.932, 19.232], [1.26, -13.944, 19.232], [-3.837, -6.722, 19.232], [-2.729, -10.735, 19.232], [3.033, -9.13, 19.232], [-5.61, -11.537, 19.232], [2.147, -11.537, 19.232], [-1.842, -8.327, 19.232], [-0.734, -12.34, 19.232], [5.028, -10.735, 19.232], [-4.724, -9.13, 19.232], [1.039, -7.525, 19.232], [-7.605, -9.932, 19.232], [3.588, -11.136, 21.329], [-0.402, -7.926, 21.329], [0.706, -11.938, 21.329], [-4.391, -4.716, 21.329], [-3.283, -8.729, 21.329], [-2.175, -12.741, 21.329], [-6.164, -9.531, 21.329], [2.701, -13.543, 21.329], [-1.288, -10.334, 21.329], [-0.18, -14.346, 21.329], [-5.278, -7.124, 21.329], [-4.17, -11.136, 21.329], [1.593, -9.531, 21.329], [-2.396, -6.321, 21.329]]}, "notes_on_the_results": {"warnings": ["By PET-MAD's energies of known phases, these two would react, by 0.06 eV an atom. This is their contact before any new phase has grown."]}, "run_times": ["search of a film's placings with PET-MAD (116 atoms): 94 s on 16 vCPUs (Intel Xeon).", "r²SCAN+rVV10 relaxation of a slab, 5 runs (56 to 116 atoms): 50 to 535 s each on 16 vCPUs (AMD EPYC, Intel Xeon)."]}